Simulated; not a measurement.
{"formula": "Sc5HfAl2", "space_group": "Pbam", "property": "magnetic moments under pressure", "method": {"name": "r²SCAN, from cells of slightly less and more volume with the shape and atoms relaxed, at 0 K", "program": "dft", "known_error": "In our tests of r²SCAN on three strongly magnetic metals, the net moment's fall with pressure was within 12% of the measured one in two of them, but three times too small in YFe₂, and in 29 crystals whose d ln m/d ln V was 1 or more, another meta-GGA found no magnetic order in half, and typically differed by a factor of two in the rest."}, "notes": ["The values leave out spin–orbit coupling."], "caution": "The crystal's structure or ground state is in some doubt; see the notes after the results.", "values": {"log_moment_slope_with_log_volume": 1.76, "hydrostatic_bulk_modulus_GPa": 69.5}, "structure": {"cell": {"a": 6.26, "b": 12.513, "c": 4.397}, "sites": [["Sc", "2a", 0, 0, 0], ["Sc", "4g", 0.008, 0.2507, 0], ["Sc", "4h", 0.2503, 0.377, 0.5], ["Hf", "2c", 0, 0.5, 0], ["Al", "4h", 0.2428, 0.6233, 0.5]], "relaxed_in": "r²SCAN", "starting_structure": "a calculated one from the Alexandria database"}, "ground_state": {"method": "r²SCAN", "program": "dft", "energy_above_hull_meV_per_atom": 58, "magnetic_order": "ferromagnetic", "kind_of_order_is_decided_in_this_method": false}, "notes_on_the_results": {"notes": ["With 2% less and more volume (steps of 0.02 in ln V), and the shape and atoms relaxed, in the same magnetic order, the pressure changes by +1.43 and −1.35 GPa, which is a bulk modulus of 69.5 GPa. Each 1% of volume changes a by 0.34%, b by 0.34% and c by 0.32%.", "The integral of the spin density's size, which is 0.46 μB per atom, changes by −3.88% when squeezed and by +3.16% when stretched, so d ln m/d ln V is 1.76. The net moment changes by −0.130 and +0.105 μB per formula unit.", "The remaining notes are on the crystal's structure and ground state.", "The magnetic order is undecided, since the lowest states are too close to rank with confidence. DFT often gives a metal weak moments that the real one lacks, so this one's may not be real."]}, "run_times": {"this_property": ["r²SCAN relaxation in a fixed cell, 6 runs (16 atoms, 252 k-points, spin-polarised): from 31 s (2 steps) to 77 s (3 steps) on 16 vCPUs, summing to 5.6 min."]}}